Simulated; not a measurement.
{"formula": "UO", "space_group": "Fm-3m", "property": "relaxed structure and ground state", "method": {"name": "PBEsol", "program": "dft", "in_general": "The crystal is relaxed with density functional theory in a plane-wave PAW code, using PBEsol, a GGA functional, with spin. DFT starts from a learned potential's guess (PET-MAD or PET-OMat) where that lies near the starting structure, and from the starting structure too where the guess goes far. A few collinear magnetic orders are tried wherever a moment survives, and the relaxation keeps the starting symmetry unless such an order lowers it. All this is at 0 K, for perfectly ordered crystals, without zero-point energy, spin–orbit coupling, a Hubbard U or long-range dispersion forces.", "caveats": ["The moments on uranium are the spins alone, without the orbital moment, which opposes the spin and is usually as large or larger. The real moments on uranium, and their order, may be quite different, and in many such metals they vanish.", "Spin–orbit coupling, which is left out, splits the 5f bands of uranium, and DFT can miss strong correlation in them, so the real states at the Fermi level may be quite different.", "The ground state's runs didn't search the filling of the open d or f shell, so a state of lower energy, perhaps with a gap, may have been missed.", "Rock-salt UO is known only with some C or N in place of O. This is the ideal pure compound."]}, "notes": ["The moments on uranium are the spins alone, without the orbital moment, which opposes the spin and is usually as large or larger. The real moments on uranium, and their order, may be quite different, and in many such metals they vanish.", "Uranium has no stable isotope, so this crystal is radioactive."], "values": {"volume_Å3_per_atom": 13.79, "density_g_per_cm3": 15.3, "formation_energy_eV_per_atom": -2.253, "band_gap_eV": 0.0, "magnetic_order": "ferromagnetic", "net_spin_moment_μB_per_formula_unit": 1.82, "largest_atomic_spin_moment_μB": 1.42}, "structure": {"cell": {"a": 4.796}, "sites": [["U", "4a", 0, 0, 0], ["O", "4b", 0.5, 0.5, 0.5]], "relaxed_in": "PBEsol", "starting_structure": "a calculated one from the Materials Project", "before_relaxation": {"space_group": "Fm-3m", "cell": {"a": 4.863}, "sites": [["U", "4a", 0, 0, 0], ["O", "4b", 0.5, 0.5, 0.5]]}}, "notes_on_the_results": {"notes": ["Relaxed UO: space group Fm-3m, 2 atoms in the primitive cell, 13.79 Å³ per atom, 15.30 g/cm³", "Neighbours: U has 6 O at 2.40 Å [UO₆ octahedron]. O has 6 U at 2.40 Å. The shortest U–U distance is 3.39 Å.", "Formation energy: −2.253 eV per atom, from α-U (space group Cmcm) and O₂ molecules.", "Magnetism: ferromagnetic, with a net moment of 1.82 μB per formula unit (μ₀M = 0.770 T). The pairs that O bridges at over 140° are U–O–U at 4.80 Å (180°). The moments within atomic spheres, whose radii are about 0.4 of each atom's shortest bond and so grow with it, are U 1.42, O −0.03 μB.", "This is the lowest state found from 15 collinear starts. On the structure relaxed from parallel spins, rougher runs with fewer k-points give the states these energies in meV per U, by the share of U–U pairs that are opposed: parallel, 0; 1/4 at 3.39 Å and half at 4.80 Å, +41; 1/3 at 3.39 Å and 1/3 at 4.80 Å, +50; half at 3.39 Å and all at 4.80 Å, +54. With each relaxed and with the full k-points, the best other state lies 11.3 meV per U higher. The list leaves out further states, from +90 up.", "Band gap (PBEsol): none, so it is a metal. The density of states at the Fermi level, averaged over about 0.1 eV, is 1.93 per eV per atom. Its spin polarisation is 72%, in favour of the majority spin. Spin–orbit coupling, which is left out, splits the 5f bands of uranium, and DFT can miss strong correlation in them, so the real states at the Fermi level may be quite different."]}, "run_times": {"this_calculation": ["The learned potential PET-OMat, first guess at the structure, which DFT may not use (2 atoms): 12 s on 4 vCPUs (AMD EPYC).", "PBEsol single point, 21 runs: from 1 s (2 atoms, 9×9×9 k-mesh, light settings) to 56 s (8 atoms, 1,024 k-points, spin-polarised) on 4 vCPUs, summing to 2.4 min.", "PBEsol relaxation, 4 runs (spin-polarised): from 11 s (4 atoms, 864 k-points, 2 steps) to 64 s (4 atoms, 864 k-points, 9 steps) on 4 vCPUs, summing to 1.7 min.", "PBEsol relaxation, 3 runs (spin-polarised): from 26 s (4 atoms, 4,000 k-points, 3 steps) to 57 s (8 atoms, 1,024 k-points, 4 steps) on 16 vCPUs (Intel Xeon), summing to 2.1 min.", "PBEsol single point with band energies (2 atoms, 20×20×20 k-mesh, bands at 232 k-points, spin-polarised): 11 s on 4 vCPUs (Intel Xeon).", "Together these used 52 vCPU-minutes."]}}